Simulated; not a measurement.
{"formula": "Ba3VO5", "space_group": "I4/mcm", "property": "surface energy and band edges", "of": {"face": "(1 0 1)", "terminations": ["half a plane of O, with O at 0.12 Å and Ba at 1.11 Å beneath it as cut", "half a plane of O, with O at 0.13 Å and Ba at 1.11 Å beneath it as cut"]}, "method": {"name": "r²SCAN+U (U = 1 eV on V) on a slab", "program": "dft", "known_error": "Magnets with a gap are untested, and on ten faces of other crystals ionisation energies were on average 0.8 eV too low in r²SCAN and 0.4 eV off in HSE06, and up to 1.7 and 1.1 too low. No slab in those tests had a U."}, "notes": ["Those differ slightly, which adds to the error of any difference between the runs, and can by itself fail a check.", "The slab was started in the crystal's magnetic order, and no other was tried at the face.", "The band edges are the crystal's own, and leave out the face's states in the gap, which either side may hold.", "The moments are sizes, for each element's outermost atoms, however deep those lie. Each is within a sphere whose radius is about 0.4 of its atom's shortest bond, so a change in that bond at the face changes the value by that alone.", "The cut leaves half of one plane on each side, and a face that ends in a whole plane can have very different values.", "The cut breaks 25.7 Ba–O (2.65 to 3.04 Å) bonds per nm², for the two new faces together.", "The slab's two sides differ, so its energy and stress are their means, and any pair of numbers is in the order of the terminations.", "The slab is bare and stoichiometric. A learned potential (PET-OMat) chose its cut and starting positions, from which r²SCAN+U relaxed it, with its middle held. A reconstruction may have been missed.", "The remaining notes are on the crystal's structure and ground state.", "r²SCAN+U can choose the wrong magnetic order, or give one to a crystal that really has none.", "A U can give moments to a compound with one d electron that really has none, as it does the metal SrVO₃, and VO₂, whose ions really pair."], "caution": "Some of these results are doubtful; see the notes after them.", "values": {"mean_surface_energy_J_per_m2": 0.64, "ionisation_energy_eV": [2.56, 2.56], "electron_affinity_eV": [1.52, 1.53], "filled_surface_states_above_valence_top_eV": 0.21, "mean_tensile_surface_stress_averaged_over_directions_N_per_m": 0.1, "outer_atoms_move_out_from_slab_middle_A": [{"O": -0.55}, {"O": -0.57}], "moment_within_spheres_of_topmost_atoms_μB": [{"V": 0.69}, {"V": 0.69}], "their_moment_within_spheres_in_the_crystal_μB": [{"V": 0.71}, {"V": 0.71}]}, "structure": {"cell": {"a": 7.269, "c": 11.891}, "sites": [["Ba", "4a", 0, 0, 0.25], ["Ba", "8h", 0.1796, 0.6796, 0], ["V", "4b", 0, 0.5, 0.25], ["O", "4c", 0, 0, 0], ["O", "16l", 0.1358, 0.6358, 0.344]], "relaxed_in": "r²SCAN+U (U = 1 eV on V)", "starting_structure": "a calculated one from the Materials Project", "slab": {"atoms": 108, "thickness_A": 18.6, "surface_cell": {"a": 7.86, "b": 12.94, "gamma": 95.0}}}, "ground_state": {"method": "r²SCAN+U", "program": "dft", "energy_above_hull_meV_per_atom": 0, "magnetic_order": "antiferromagnetic", "kind_of_order_is_decided_in_this_method": false}, "notes_on_the_results": {"notes": ["Relaxing moves O atoms by up to 1.3 Å, so the values are of a face that has rearranged, and may no longer end as it was cut.", "A calculation of the band edges in HSE06 failed.", "In the slab's middle, the orbitals that have a U started from the crystal's own filling. Near its faces they went on from a thinner slab's, which had started from that too. The free atoms were slightly shaken. Some or all of the outer V ions ended in another filling than the crystal's. The outer ions' other fillings weren't searched, and one may lie lower.", "Another cut of this face, which the learned potential puts about as low or lower, wasn't calculated to the end or failed a check.", "The remaining notes are on the crystal's structure and ground state.", "The magnetic order is undecided, since the lowest states are too close to rank with confidence.", "The gap depends on the order: in r²SCAN+U and on the same k-points, another state, with a net moment of 1.0 μB per formula unit, has a gap that is 0.17 eV narrower."]}, "run_times": {"this_property": ["The learned potential PET-OMat, first guess at the structure, which DFT may not use (18 atoms): 9 s on 4 vCPUs (AMD EPYC).", "The learned potential PET-OMat, screening and relaxations of candidate slabs, 3 runs (at most 96 atoms): from 2.6 min (1 face) to 8.4 min (12 faces) on 16 vCPUs (AMD EPYC), summing to 14 min.", "r²SCAN+U relaxation in a fixed cell, with its SCF unconverged (54 atoms, 6 k-points, spin-polarised, cell with vacuum, 2 steps): 29 min on 16 vCPUs (AMD EPYC).", "r²SCAN+U relaxation in a fixed cell, 2 runs (54 atoms, spin-polarised, cell with vacuum): 34 min (20 k-points, 6 steps) and 2.6 h (6 k-points, 24 steps) on 32 vCPUs (AMD EPYC).", "r²SCAN+U single point, 15 runs (spin-polarised): from 14 s (18 atoms, 42 k-points) to 5.8 min (54 atoms, 49 k-points, cell with vacuum) on 16 vCPUs (AMD EPYC), summing to 36 min.", "r²SCAN+U single point, 2 runs (18 atoms, spin-polarised): 28 s (45 k-points) and 32 s (36 k-points) on 4 vCPUs (AMD EPYC).", "r²SCAN+U relaxation in a fixed cell, 13 runs (spin-polarised): from 31 s (18 atoms, 36 k-points, 9 steps) to 11 min (108 atoms, 6 k-points, cell with vacuum, 13 steps) on 16 vCPUs, summing to 71 min.", "r²SCAN+U single point (54 atoms, 40 k-points, spin-polarised, cell with vacuum): 25 min on 32 vCPUs (AMD EPYC).", "r²SCAN+U single point with band energies, 2 runs (spin-polarised, cell with vacuum): 6.9 min (54 atoms, 49 k-points, bands at 20 k-points) and 10 min (108 atoms, 12 k-points, bands at 17 k-points) on 16 vCPUs (AMD EPYC).", "r²SCAN+U single point with band energies (18 atoms, 3×3×3 k-mesh, bands at 1 k-point, spin-polarised): 17 s on 4 vCPUs (AMD EPYC).", "HSE06 single point with band energies (18 atoms, 3×3×3 k-mesh, bands at 6 k-points, spin-polarised): 91 s on 16 vCPUs (Intel Xeon).", "HSE06 single point, unfinished (72 atoms, 6 k-points, spin-polarised, cell with vacuum): 6.3 h on 32 vCPUs (AMD EPYC).", "HSE06 single point (36 atoms, 9 k-points, spin-polarised, cell with vacuum): 57 min on 16 vCPUs (AMD EPYC).", "Together these used 375 vCPU-hours.", "These runs were for 4 cuts of its faces together."]}}